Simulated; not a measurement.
{"formula": "PtTe2Se2", "space_group": "C2/m", "property": "one free layer's structure and bands, and the energy to peel it off the crystal", "method": {"name": "r²SCAN+rVV10", "program": "dft", "known_error": "In our tests its exfoliation energies lay within the wide scatter of measurements for three crystals and 35% under the one measurement for a fourth, and of gapless layers only graphene has been compared, whose work function it put 0.3 eV too low."}, "notes": ["The layer's values leave out spin–orbit coupling.", "The shortest contact between the crystal's layers is Te–Se.", "The layer was relaxed with about 14 Å of vacuum between its images, keeping its symmetry, and wasn't tested for distortions or unstable vibrations. Its cell is converged to about 0.3% by its stress, with any steps made between relaxations in fixed cells.", "The space group and the ground state are the bulk crystal's, as are the sizes of the errors in the later notes, though their warnings about the method hold for the layer too."], "caution": "Some of these results are doubtful; see the notes after them.", "structure": {"free_layer": {"layer_group_in_its_standard_setting": "c2/m11", "cell": {"a": 4.032, "b": 5.5, "gamma": 111.5}, "columns": ["element", "x", "y", "height_Å"], "atoms": [["Pt", 0.0, 0.0, 0.0], ["Te", 0.4046, 0.8092, -1.494], ["Te", 0.5954, 0.1908, 1.494], ["Se", 0.1631, 0.3263, -1.879], ["Se", 0.8368, 0.6737, 1.879]], "relaxed_in": "r²SCAN+rVV10"}, "bulk_crystal": {"cell": {"a": 10.241, "b": 4.052, "c": 6.678, "beta": 94.61}, "sites": [["Pt", "2a", 0, 0, 0], ["Te", "4i", 0.3948, 0, 0.7749], ["Se", "4i", 0.1496, 0, 0.7183]], "relaxed_in": "r²SCAN+rVV10", "starting_structure": "a calculated one from the Alexandria database"}}, "values": {"exfoliation_energy_meV_per_Å2": 21.7, "exfoliation_energy_meV_per_atom": 90, "layer_band_gap_eV": 0.0, "layer_states_at_fermi_level_per_eV_per_atom": 0.19, "layer_band_overlap_eV": 0.48, "layer_work_function_eV": 4.74, "layer_magnetic_order": "none", "layer_thickness_between_outermost_nuclei_Å": 3.76, "layer_strain_when_freed_percent": {"least": -0.5, "greatest": -0.1}, "layer_spacing_in_the_crystal_Å": 6.66, "shortest_contact_between_layers_Å": 3.86}, "ground_state": {"method": "r²SCAN+rVV10", "program": "dft", "energy_above_hull_meV_per_atom": 105, "magnetic_order": "none"}, "notes_on_the_results": {"notes": ["The layer's bands overlap only slightly, and the method makes gaps too narrow, so the real layer may have one."]}, "run_times": {"this_property": ["r²SCAN+rVV10 single point, 5 runs (5 atoms): from 13 s (196 k-points, spin-polarised, cell with vacuum) to 29 s (1,960 k-points) on 16 vCPUs (AMD EPYC), summing to 1.8 min.", "r²SCAN+rVV10 single point, 2 runs (5 atoms, 196 k-points, cell with vacuum): 19 to 20 s each on 4 vCPUs (AMD EPYC).", "r²SCAN+rVV10 relaxation in a fixed cell, 4 runs (5 atoms, 196 k-points, cell with vacuum): from 11 s (6 steps) to 15 s (5 steps) on 16 vCPUs (AMD EPYC), summing to 54 s.", "r²SCAN+rVV10 single point with band energies, 3 runs (5 atoms, 196 k-points, cell with vacuum): from 11 s (bands at 37 k-points) to 14 s (bands at 186 k-points) on 16 vCPUs (AMD EPYC), summing to 36 s.", "Together these used 55 vCPU-minutes."]}}